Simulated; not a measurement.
{"formula": "RbLaPtO3", "space_group": "C2/m", "property": "orbital make-up of the electronic states", "method": {"name": "r²SCAN, with Löwdin's projections of the states", "program": "our DFT code", "known_error": "In our tests on 61 crystals, our DFT code and VASP agreed within 0.05 eV on a centre and 1 point on a share nine times in ten, but another choice of orbitals often changes a share by 10 to 60% of itself, and typically moves a centre by 0.1 eV, or by 0.3 for an early metal's d and 0.7 for a metal's p."}, "notes": ["Our DFT code projects the states on free atoms' orbitals, made orthogonal by Löwdin's method, and our own script averages over energy, so counts and shares are approximate.", "A shell's centre is the mean energy of the middle 80% of its filled states, over all its element's atoms, and its marks are the means around their 10% and 90% points. Its count includes its share of the bonds, so a formally empty shell has one too.", "What a shell has below the lowest energy that is counted, as in the 2s bands of N, O and F, is left out, so its count can be short.", "Energies are from the valence-band top, and states are counted down to −12 eV, or −17 for Rb 4p. A shell may have gaps between its marks, so its centre is a mean and needn't be a level. Weight in a distant band can pull a mark far out, and the centre too.", "The shares of the highest filled and the lowest empty state are means over any states that are degenerate with them. Those within 0.3 eV can differ, since a flatter band nearby can outweigh that state.", "The rest of the states lies in shells that aren't named, such as most elements' outer s, or in no orbital, as between the atoms. Most metals' empty p shells aren't projected on, so their neighbours' counts and shares take in part of that weight.", "The d shell of La is wide enough to take in part of the neighbours' states, so its weight in the filled states can be too high.", "The f shell of La is empty in the free atom, so its count is mixed in from other states, and its weight in the filled states depends much on the projection.", "These states are calculated without spin–orbit coupling, which would split Pt 5d and Rb 4p."], "caution": "The crystal's structure or ground state is in some doubt; see the notes after the results.", "values": {"filled_shells": {"Rb 4p": {"electrons_per_atom": 5.9, "centre_eV": -11.17, "lower_mark_eV": -11.5, "upper_mark_eV": -10.9}, "La 5d": {"electrons_per_atom": 1.2, "centre_eV": -3.84, "lower_mark_eV": -6.0, "upper_mark_eV": -1.4}, "La 4f": {"electrons_per_atom": 0.2, "centre_eV": -2.67, "lower_mark_eV": -5.1, "upper_mark_eV": -0.8}, "Pt 5d": {"electrons_per_atom": 8.3, "centre_eV": -2.86, "lower_mark_eV": -5.9, "upper_mark_eV": -0.7}, "O 2p": {"electrons_per_atom": 4.9, "centre_eV": -3.55, "lower_mark_eV": -6.0, "upper_mark_eV": -1.2}}, "shares_within_0.3_eV_of_the_valence_band_top_percent": {"Pt 5d": 51, "O 2p": 44, "La 5d": 2, "the rest": 3}, "shares_within_0.3_eV_of_the_conduction_band_bottom_percent": {"Pt 5d": 58, "O 2p": 17, "La 5d": 2, "La 4f": 2, "the rest": 21}, "shares_of_the_highest_filled_state_percent": {"Pt 5d": 50, "O 2p": 45, "La 5d": 2, "the rest": 3}, "shares_of_the_lowest_empty_state_percent": {"Pt 5d": 61, "O 2p": 13, "La 5d": 2, "La 4f": 2, "the rest": 22}}, "structure": {"cell": {"a": 13.525, "b": 3.992, "c": 7.918, "beta": 105.54}, "sites": [["Rb", "4i", 0.1388, 0, 0.0611], ["La", "4i", 0.1507, 0, 0.5806], ["Pt", "4i", 0.4918, 0, 0.7144], ["O", "4i", 0.0073, 0, 0.3171], ["O", "4i", 0.3327, 0, 0.6307], ["O", "4i", 0.3512, 0, 0.2277]], "relaxed_in": "r²SCAN", "starting_structure": "a calculated one from the Alexandria database"}, "ground_state": {"method": "r²SCAN", "program": "our DFT code", "energy_above_hull_meV_per_atom": 28, "magnetic_order": "none"}, "notes_on_the_results": {"notes": ["The highest energy at which Rb 4p holds most of the states is −10.83 eV, and the next band begins 2.60 eV above that.", "The remaining notes are on the crystal's structure and ground state.", "In our tests on compounds of Rh, Ir, Pd, Pt or Au with oxygen or a halogen, so narrow a gap in r²SCAN was typically 45 to 65% narrower than HSE06's, which may itself be too wide."]}, "run_times": {"this_property": ["Our DFT code, r²SCAN single point with density of states (12 atoms, 256 k-points, 1,800-point k-mesh for the density of states): 67 s on 16 vCPUs (Intel Xeon)."]}}